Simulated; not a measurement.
{"formula": "Ra2AgBr6", "space_group": "P2_1/c", "property": "relaxed structure and formation energy", "method": {"name": "r²SCAN+rVV10", "program": "dft", "known_error": "On compounds with a large volume per atom in our tests, it missed measured formation enthalpies by 0.06 eV per atom and volumes by 1.7% on average."}, "notes": ["The values with spin–orbit coupling rest on a further run, with no atom moved and the spins started along c. All the others leave it out.", "The hull is built from a list of measured and predicted phases of these elements, in the same method. Most of those were relaxed by a learned potential and then loosely by DFT, which in a few left the potential's cell as it was.", "In our tests the cohesive energies of 22 transition metals missed by 0.4 eV per atom on average, and a compound carries its elements' errors in proportion.", "A label such as Br1 counts that element's sites, in the structure's order.", "Our list of phases has no other structure of this formula, so none was compared.", "Nearly all the compounds of Ra from which the hull is built are copies of like elements' compounds, so a missing competing phase is likelier than usual.", "Radium has no stable isotope, so this crystal is radioactive.", "Without a U, the gap in r²SCAN+rVV10 of a compound with moments on an open d shell can be several times too narrow.", "r²SCAN+rVV10 can choose the wrong magnetic order, or give one to a crystal that really has none."], "caution": "Some of these results are doubtful; see the notes after them.", "structure": {"cell": {"a": 6.804, "b": 8.811, "c": 12.185, "beta": 123.11}, "sites": [["Ag", "2a", 0, 0, 0], ["Ra", "4e", 0.2961, 0.1133, 0.7381], ["Br", "4e", 0.1707, 0.0104, 0.2503], ["Br", "4e", 0.2203, 0.6825, 0.0471], ["Br", "4e", 0.3683, 0.1589, 0.0405]], "relaxed_in": "r²SCAN+rVV10", "before_relaxation": {"source": "a guess, made by putting other elements into another crystal's structure, with its cell estimated from like compounds, by learned potentials and a fit to DFT's volumes", "space_group": "P2_1/c", "cell": {"a": 7.075, "b": 8.671, "c": 12.266, "beta": 122.92}, "sites": [["Ag", "2a", 0, 0, 0], ["Ra", "4e", 0.2867, 0.1063, 0.7446], ["Br", "4e", 0.1735, 0.014, 0.2574], ["Br", "4e", 0.2087, 0.6975, 0.0477], ["Br", "4e", 0.3747, 0.1725, 0.0461]]}}, "values": {"formation_energy_eV_per_atom": -1.764, "energy_above_hull_meV_per_atom": 13, "cohesive_energy_eV_per_atom": 3.48, "band_gap_eV": 0.37, "gap_is_direct": false, "least_direct_gap_eV": 0.64, "density_g_per_cm3": 5.64, "volume_Å3_per_atom": 33.99, "magnetic_order": "ferromagnetic", "kind_of_order_is_decided_in_this_method": false, "net_moment_μB_per_formula_unit": 1.0, "formation_energy_with_spin_orbit_eV_per_atom": -1.759, "band_gap_with_spin_orbit_eV": 0.35, "dimensions_of_bonding": 3, "is_polar": false, "nearest_neighbours_Å": {"Ag–Br": 2.61, "Ra–Br": 3.34}, "neighbours": {"Ag": "6 Br (2 at 2.61, 2 at 2.67 and 2 at 3.08 Å) [AgBr₆ octahedron, uneven bonds, angles 83 to 97°]", "Ra": "9 Br at 3.34 to 3.72 Å", "Br1": "1 Ag at 2.61 Å and 3 Ra (1 at 3.43, 1 at 3.45 and 1 at 3.72 Å)", "Br2": "1 Ag at 3.08 Å and 3 Ra (1 at 3.34 and 2 at 3.39 Å)", "Br3": "1 Ag at 2.67 Å and 3 Ra (1 at 3.37, 1 at 3.39 and 1 at 3.46 Å)"}, "lowest_mixture_of_other_formulas": [{"formula": "RaBr2", "space_group": "Pnma", "share_of_atoms": 0.667, "formation_energy_eV_per_atom": -2.511, "structure_is_by_analogy": true}, {"formula": "Ag3Br4", "space_group": "C2/m", "share_of_atoms": 0.259, "formation_energy_eV_per_atom": -0.397, "structure_is_by_analogy": true}, {"formula": "Br2", "share_of_atoms": 0.074}], "energy_above_that_mixture_meV_per_atom": 13}, "notes_on_the_results": {"notes": ["DFT reaches this structure both by itself and after a learned potential has taken the relaxation's first steps. No distortion of lower symmetry was looked for, except any that an order of spins or orbitals brings, so the crystal may be unstable against one.", "Another state ties with parallel spins, which are shown by convention.", "The lowest orders that were compared lie within 1 meV per magnetic atom of each other, so in this method the crystal would order only below about 10 K, if at all, unless other pairs of spins couple more strongly.", "Through its 6 Br, Ag shares faces with 4 Ra, edges with 2 Ra, and corners with 2 Ra. Through its 9 Br, Ra shares faces with 2 Ag and 2 Ra, edges with 1 Ag and 2 Ra, and corners with 1 Ag and 8 Ra.", "The formation energy is relative to fcc Ag, bcc Ra and solid Br₂.", "The relaxed crystal is itself among the listed phases, one built by analogy with a form of Ba₂AgBr₆.", "The magnetic order is undecided, since the lowest states are too close to rank with confidence.", "The gap depends on the order: in r²SCAN+rVV10 and on the same k-points, another state, with opposed spins and no net moment, has a gap that is 0.10 eV wider.", "The band gap runs from the top of the valence bands at Γ in the majority spin to the bottom of the conduction bands at the zone-boundary point k = (0.5, 0, 0) in the other. The least direct gap within one spin lies at a point near k = (0, 0, 0.25). Here k is in the reciprocal axes of the conventional cell."]}, "run_times": {"relaxation_and_ground_state": ["The learned potential PET-MAD, first guess at the structure, which DFT may not use (18 atoms): 19 s on 4 vCPUs (Intel Xeon).", "r²SCAN+rVV10 single point, 15 runs (spin-polarised): from 11 s (18 atoms, 24 k-points, light settings) to 2.4 min (36 atoms, 36 k-points) on 16 vCPUs, summing to 16 min.", "r²SCAN+rVV10 single point (18 atoms, 24 k-points, light settings): 77 s on 4 vCPUs (Intel Xeon).", "r²SCAN+rVV10 relaxation, 3 runs (18 atoms, spin-polarised): from 35 s (36 k-points, 2 steps) to 16 min (72 k-points, 15 steps) on 16 vCPUs, summing to 18 min.", "r²SCAN+rVV10 single point with band energies, 3 runs (18 atoms, spin-polarised): from 26 s (24 k-points, bands at 21 k-points) to 2.3 min (72 k-points, bands at 65 k-points) on 16 vCPUs, summing to 3.7 min.", "r²SCAN+rVV10+SOC single point with band energies (18 atoms, 24 k-points, bands at 21 k-points): 2.8 min on 16 vCPUs (AMD EPYC).", "Together these used 11 vCPU-hours."]}}